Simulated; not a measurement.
{"formula": "BaLaMnO4", "space_group": "Pnma", "property": "altermagnetism and spin splitting", "method": {"name": "r²SCAN+U (U = 1.7 eV on Mn)", "program": "dft", "known_error": "Its classing of a given order agreed with a second analysis for all 137 antiferromagnets in our tests, so it is as sure as the calculated order and structure."}, "notes": ["The remaining notes are on the crystal's structure and ground state.", "In our tests on oxides, the gap in r²SCAN with a U missed measured ones by 0.5 eV on average, and was about as often too wide as too narrow.", "r²SCAN+U can choose the wrong magnetic order, or give one to a crystal that really has none."], "caution": "The crystal's structure or ground state is in some doubt; see the notes after the results.", "values": {"is_altermagnet": false, "largest_spin_moment_within_a_sphere_μB": 3.15, "best_other_order_less_best_altermagnet_meV_per_magnetic_atom": -6.4}, "structure": {"cell": {"a": 6.965, "b": 5.745, "c": 10.289}, "sites": [["Ba", "4c", 0.1559, 0.25, 0.4249], ["La", "4c", 0.0087, 0.25, 0.7911], ["Mn", "4c", 0.1683, 0.25, 0.0778], ["O", "4a", 0, 0, 0], ["O", "4c", 0.3453, 0.25, 0.9183], ["O", "8d", 0.2214, 0.5198, 0.6827]], "relaxed_in": "r²SCAN+U (U = 1.7 eV on Mn)", "starting_structure": "a guess, made by putting other elements into another crystal's structure, and relaxing or resizing it with learned potentials"}, "ground_state": {"method": "r²SCAN+U", "program": "dft", "energy_above_hull_meV_per_atom": 0, "magnetic_order": "antiferromagnetic"}, "notes_on_the_results": {"notes": ["In the calculated order, spins are opposed in all of the Mn–Mn pairs at 4.04 Å and in all at 4.97 Å. The real crystal's pattern can be another.", "It isn't an altermagnet, since an inversion takes one spin's atoms to the other's, which makes the two spins' bands the same at every k-point. Of the orders that were searched, the best altermagnet lies 6.4 meV per Mn higher. That compares the best order of each sort on the structure and k-points of the search's rougher runs, and so leaves out what each gains by relaxing.", "The remaining notes are on the crystal's structure and ground state.", "In rougher runs, whose k-points may differ, another magnetic order lies only 1.7 meV per Mn above the one that is given, and has a gap in r²SCAN+U that is about 0.4 eV narrower."]}}